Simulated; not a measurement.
{"formula": "Ba2MoO5", "space_group": "P1", "property": "surface energy and band edges", "of": {"face": "(0 1 -1)", "terminations": ["O (out of BaO), with O at 1.37 Å, MoO at 1.51 Å, Ba (out of BaO) at 2.06 Å and O at 2.71 Å beneath it as cut", "O (out of BaO), with O at 1.37 Å, MoO at 1.52 Å, Ba (out of BaO) at 2.05 Å and O at 2.71 Å beneath it as cut"]}, "method": {"name": "r²SCAN on a slab, with HSE06 for the band edges that are marked so", "program": "dft", "known_error": "In our tests on ten faces, ionisation energies were on average 0.4 eV off in HSE06 and 0.8 in r²SCAN, and up to 1.1 and 1.7 too low (MgO), and seven faces' affinities 0.3 and 0.4 eV off on average, and up to 0.9 and 1.2; the surface energy is untested."}, "notes": ["The band edges are the crystal's own, and leave out the face's states in the gap, which either side may hold.", "The cut isn't flat, but goes round some atoms.", "The cut breaks 13.5 Ba–O (2.74 to 3.35 Å) bonds per nm², for the two new faces together.", "The slab's two sides differ, so its energy and stress are their means, and any pair of numbers is in the order of the terminations.", "The slab is bare and stoichiometric. A learned potential (PET-OMat) chose its cut and starting positions, from which r²SCAN relaxed it, with its middle held. A reconstruction may have been missed.", "The remaining notes are on the crystal's structure and ground state.", "The gap in r²SCAN is typically 20 to 30% too narrow, by our tests."], "caution": "Some of these results are doubtful; see the notes after them.", "structure": {"cell": {"a": 4.436, "b": 11.704, "c": 11.982, "alpha": 90, "beta": 90.26, "gamma": 90.21}, "sites": [["Ba", "1a", 0, 0, 0], ["Ba", "1a", 0.0018, 0.0304, 0.3561], ["Ba", "1a", 0.0064, 0.53, 0.2794], ["Ba", "1a", 0.0198, 0.5007, 0.6353], ["Ba", "1a", 0.5083, 0.2306, 0.1346], ["Ba", "1a", 0.5209, 0.7013, 0.8562], ["Ba", "1a", 0.5223, 0.2012, 0.779], ["Ba", "1a", 0.5331, 0.7308, 0.5002], ["Mo", "1a", 0.1089, 0.929, 0.695], ["Mo", "1a", 0.4198, 0.8022, 0.1953], ["Mo", "1a", 0.4245, 0.3026, 0.4403], ["Mo", "1a", 0.9354, 0.4287, 0.9403], ["O", "1a", 0.0115, 0.8873, 0.5569], ["O", "1a", 0.0146, 0.8332, 0.8061], ["O", "1a", 0.0149, 0.1179, 0.1749], ["O", "1a", 0.021, 0.5733, 0.9057], ["O", "1a", 0.0226, 0.0733, 0.7291], ["O", "1a", 0.0281, 0.618, 0.4603], ["O", "1a", 0.0247, 0.8067, 0.1957], ["O", "1a", 0.0287, 0.3331, 0.8292], ["O", "1a", 0.0295, 0.3083, 0.4399], ["O", "1a", 0.0326, 0.3876, 0.0785], ["O", "1a", 0.504, 0.9239, 0.696], ["O", "1a", 0.5073, 0.1579, 0.4064], ["O", "1a", 0.5111, 0.1128, 0.9597], ["O", "1a", 0.508, 0.658, 0.2298], ["O", "1a", 0.5139, 0.8979, 0.3067], ["O", "1a", 0.5174, 0.3976, 0.3284], ["O", "1a", 0.5162, 0.8441, 0.0575], ["O", "1a", 0.5225, 0.6134, 0.6753], ["O", "1a", 0.5251, 0.3447, 0.578], ["O", "1a", 0.5402, 0.4228, 0.9394]], "relaxed_in": "r²SCAN", "starting_structure": "a calculated one from the Alexandria database", "slab": {"atoms": 96, "thickness_A": 25.1, "surface_cell": {"a": 4.44, "b": 16.75, "gamma": 89.7}}}, "values": {"mean_surface_energy_J_per_m2": 0.43, "ionisation_energy_eV": [5.22, 5.19], "electron_affinity_eV": [2.64, 2.6], "ionisation_energy_hse06_eV": [5.89, 5.86], "electron_affinity_hse06_eV": [2.31, 2.27], "filled_surface_states_above_valence_top_eV": 0.27, "mean_tensile_surface_stress_averaged_over_directions_N_per_m": 0.3, "outer_atoms_move_out_from_slab_middle_A": [{"O": -1.06}, {"O": -1.04}]}, "ground_state": {"method": "r²SCAN", "program": "dft", "energy_above_hull_meV_per_atom": 77, "magnetic_order": "none"}, "notes_on_the_results": {"notes": ["Relaxing moves O atoms by up to 1.4 Å, so the values are of a face that has rearranged, and may no longer end as it was cut.", "The remaining notes are on the crystal's structure and ground state.", "The crystal lies 77 meV per atom above another structure of this formula, one built by analogy with a form of Ba₂IrO₅, in space group Pna2_1."]}, "run_times": {"this_property": ["The learned potential PET-OMat, first guess at the structure, which DFT may not use (32 atoms): 20 s on 4 vCPUs (AMD EPYC).", "The learned potential PET-OMat, screening and relaxations of candidate slabs, 5 runs (at most 128 atoms): from 2.2 min (1 face) to 20 min (15 faces) on 16 vCPUs (AMD EPYC), summing to 38 min.", "r²SCAN single point, 19 runs: from 10 s (32 atoms, 6 k-points, cell with vacuum) to 3.9 min (96 atoms, 10 k-points, cell with vacuum) on 16 vCPUs, summing to 22 min.", "r²SCAN relaxation in a fixed cell, 6 runs (cell with vacuum): from 25 s (32 atoms, 8 k-points, 7 steps) to 3.3 min (96 atoms, 4 k-points, 10 steps) on 16 vCPUs, summing to 6.8 min.", "r²SCAN single point with band energies, 4 runs: from 10 s (32 atoms, 20 k-points, bands at 1 k-point) to 3.6 min (96 atoms, 10 k-points, bands at 26 k-points, cell with vacuum) on 16 vCPUs (AMD EPYC), summing to 7.6 min.", "r²SCAN single point with band energies (32 atoms, 12 k-points, bands at 1 k-point): 33 s on 4 vCPUs (Intel Xeon).", "HSE06 single point with band energies (32 atoms, 20 k-points, bands at 2 k-points): 78 s on 32 vCPUs (Intel Xeon).", "HSE06 single point, 3 runs (cell with vacuum): from 82 s (32 atoms, 6 k-points) to 3.3 min (64 atoms, 3 k-points) on 16 vCPUs (Intel Xeon), summing to 7.8 min.", "Together these used 23 vCPU-hours.", "These runs were for 5 cuts of its faces together."]}}